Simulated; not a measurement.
{"formula": "Mg3CoCl8", "space_group": "R-3m", "property": "refractive index and optical absorption", "method": {"name": "r²SCAN+U+rVV10 by independent particles, moved to HSE06's gap, without excitons, local fields, phonons or spin–orbit coupling", "program": "dft", "known_error": "We have no test on magnets, and in our tests on 54 other crystals with direct gaps over 1.2 eV, it missed the refractive index measured below the gap by 3% on average."}, "notes": ["In a magnet one shift for all transitions is crude, and those within an ion's own shell, which colour many such crystals, are missing. Local fields would lower the index and the absorption most for light polarised perpendicular to its layers. In our tests on four layered semiconductors, that index less the one within the layers was 0.2 to 0.6 too high, so a large birefringence may be half the real one, and a small one many times too small or of the wrong sign.", "The onsets share the error of HSE06's gap. In our tests on 44 magnetic insulators of 3d metals, HSE06 missed the measured gap, mostly an edge of absorption, by 0.7 eV on average, and was usually too wide.", "The remaining notes are on the crystal's structure and ground state.", "In our tests on five chlorides and bromides, the gap in r²SCAN with a U was up to 1.5 eV too narrow.", "r²SCAN+U+rVV10 can choose the wrong magnetic order, or give one to a crystal that really has none."], "caution": "Some of these results are doubtful; see the notes after them.", "structure": {"cell": {"a": 7.209, "c": 17.446}, "sites": [["Mg", "9d", 0.5, 0, 0.5], ["Co", "3b", 0, 0, 0.5], ["Cl", "6c", 0, 0, 0.2452], ["Cl", "18h", 0.1647, 0.8353, 0.5777]], "relaxed_in": "r²SCAN+U+rVV10 (U = 2.3 eV on Co)", "starting_structure": "a calculated one from the Alexandria database"}, "values": {"refractive_index_at_long_wavelengths": 1.73, "electronic_permittivity": 3.01, "refractive_index_at_589_nm": 1.76, "refractive_index_at_589_nm_by_polarisation": {"across c": 1.77, "along c": 1.73}, "birefringence_at_long_wavelengths": 0.032, "birefringence_at_589_nm": 0.034, "abbe_number": 48, "onset_of_direct_absorption_at_1_per_μm_eV": 5.06, "onset_above_band_gap_eV": 0.65, "onset_of_direct_absorption_at_10_per_μm_eV": 5.93, "direct_absorption_at_589_nm_per_μm": 0, "efficiency_of_an_ideal_solar_cell_0.5_μm_thick_by_direct_absorption_percent": 0.0}, "ground_state": {"method": "r²SCAN+U+rVV10", "program": "dft", "energy_above_hull_meV_per_atom": 2, "magnetic_order": "antiferromagnetic"}, "notes_on_the_results": {"notes": ["Every transition is moved up by 1.08 eV, which makes the least direct gap 4.41 eV, as in HSE06. That is also its band gap.", "The transition across r²SCAN+U+rVV10's least direct gap is forbidden or nearly so: its Kane energy 2|p|²/m is under 0.01 eV. The first transition at that point whose mean Kane energy is 1 eV or more lies 2.88 eV higher.", "Direct absorption that is under 1 per μm, but can still matter in a thick piece, begins at the least direct gap of 4.41 eV.", "Some polarisation reaches 1 per μm at 4.83 eV, and at 5.13 eV all of them do, a spread of 0.30 eV. By axis, it is first reached at 5.12 eV across c and 4.83 eV along c.", "Up to 11 eV, the mean ε₂, smoothed by 0.1 eV, has peaks of 0.63 at 6.0 eV, 0.62 at 7.0 eV and 6.0 at 10.3 eV.", "The order of its spins splits polarisations that the given structure makes alike, so the spread of the onsets is unsure, and the birefringence may owe something to that order.", "The remaining notes are on the crystal's structure and ground state.", "The crystal's relaxation began in space group C2/m with 12 atoms in the primitive cell, and ended within 0.03 Å of the higher symmetry of space group R-3m.", "The spins lie 7.2 Å or more apart and hardly couple, so they would be paramagnetic at all but the lowest temperatures."]}, "run_times": {"this_property": ["HSE06 single point with band energies (24 atoms, 12 k-points, bands at 8 k-points, spin-polarised): 2.9 min on 16 vCPUs (Intel Xeon).", "r²SCAN+U+rVV10 single point with independent-particle optics (24 atoms, 72 k-points, 36-point k-mesh for the optics, 212 bands, k·p interpolation between the k-points, spin-polarised): 3.2 min on 16 vCPUs (Intel Xeon).", "r²SCAN+U+rVV10 single point with independent-particle optics (24 atoms, 72 k-points, 1 k-point for the optics, 55 empty bands, spin-polarised): 1.7 min on 16 vCPUs (Intel Xeon).", "Together these used 2.1 vCPU-hours."]}}